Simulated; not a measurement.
{"formula": "CuNi9O10", "space_group": "P-1", "property": "Bader charges", "method": {"name": "r²SCAN+U (U = 2.4 eV on Ni), with Bader's analysis of the density", "program": "our DFT code", "known_error": "In our tests on over 100 crystals, our DFT code's and VASP's mean charges of an element differed by 0.01 e in the median, and by about 0.3 e at most, in perchlorates, where our DFT code's match a calculation with all the electrons."}, "notes": ["A Bader charge is not an oxidation state: in a salt it's usually smaller, and in an alloy it also counts how the atoms share the space.", "Our own script averages the atoms' charges, and gives any maximum of the density on a bond between two like atoms of a non-metal or metalloid to those atoms.", "The remaining notes are on the crystal's structure and ground state.", "r²SCAN binds monovalent Cu in oxides too weakly against divalent Cu and the metal, by about 0.1 eV for each Cu atom in our test against measurement. So it makes Cu₂O unstable against CuO and Cu, though the real one is stable.", "r²SCAN+U can choose the wrong magnetic order, or give one to a crystal that really has none."], "caution": "The crystal's structure or ground state is in some doubt; see the notes after the results.", "values": {"mean_charges_e": {"Cu": 1.17, "Ni": 1.29, "O": -1.28}, "mean_basin_volumes_Å3": {"Cu": 8.4, "Ni": 8.3, "O": 10.0}}, "structure": {"cell": {"a": 5.111, "b": 5.928, "c": 6.589, "alpha": 102.6, "beta": 97.57, "gamma": 105.79}, "sites": [["Cu", "1a", 0, 0, 0], ["Ni", "1c", 0, 0.5, 0], ["Ni", "2i", 0.2, 0.9004, 0.4004], ["Ni", "2i", 0.2018, 0.4017, 0.3992], ["Ni", "2i", 0.3971, 0.2959, 0.8013], ["Ni", "2i", 0.4002, 0.796, 0.7998], ["O", "2i", 0.0973, 0.4475, 0.6988], ["O", "2i", 0.1001, 0.9492, 0.7015], ["O", "2i", 0.2918, 0.8568, 0.097], ["O", "2i", 0.3158, 0.3713, 0.1069], ["O", "2i", 0.4986, 0.2472, 0.4988]], "relaxed_in": "r²SCAN+U (U = 2.4 eV on Ni)", "starting_structure": "a calculated one from the Materials Project"}, "ground_state": {"method": "r²SCAN+U", "program": "our DFT code", "energy_above_hull_meV_per_atom": 26, "magnetic_order": "ferrimagnetic", "kind_of_order_is_decided_in_this_method": false}, "notes_on_the_results": {"notes": ["The remaining notes are on the crystal's structure and ground state.", "The magnetic order is undecided, since the lowest states are too close to rank with confidence.", "The gap depends on the order: in r²SCAN+U and on the same k-points, another state, with opposed spins and no net moment, has a gap that is 0.06 eV wider.", "The crystal has moments on Cu, which has no U, and in our tests on such compounds the gap in r²SCAN+U was typically a third of HSE06's."]}, "run_times": {"this_property": ["Our DFT code, r²SCAN+U single point with Bader charges (20 atoms, 280 k-points, spin-polarised): 1.8 min on 16 vCPUs (AMD EPYC)."]}}